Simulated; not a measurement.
{"formula": "HfCoBC", "space_group": "P4/nmm", "property": "magnetocrystalline anisotropy and orbital moments", "method": {"name": "r²SCAN with spin–orbit coupling, in the projected form, by second variation, summed by tetrahedra", "program": "dft", "known_error": "On 20 ferromagnetic metals in our tests, given their measured structures and orders, it had the measured easy direction for 16 and the anisotropy constant within a factor of two for 10, but another order can reverse its sign. r²SCAN has no unique form for spins that can tilt. On 60 random magnets with small cells, in the DFT code but with smearing, older PAW data and coarser k-meshes, the spin–orbit part in its multicollinear form, which we trust less, differed from the projected form's by a median of 21%, and had the other sign for 6. In the projected form, second variation came within 10% of self-consistent runs for 56 of the 58 of those that had both."}, "notes": ["With so heavy an element, second variation can be a third off a self-consistent result.", "The anisotropy is for 0 K, and includes the dipolar energy. We haven't tested the orbital moments against measurements.", "The remaining notes are on the crystal's structure and ground state.", "r²SCAN puts the magnetic metals Cr, Fe and Co too low in energy beside many of their compounds, so one that has been made can seem unstable, most of all where that element is among its competing phases."], "caution": "The crystal's structure or ground state is in some doubt; see the notes after the results.", "values": {"anisotropy_constant_MJ_per_m3": -0.075, "anisotropy_energy_meV_per_magnetic_atom": -0.019, "easy_plane_at_right_angles_to": "c", "direction_is_clear_of_the_k_point_error": true, "orbital_moments_μB": {"spins along c": {"Co": 0.009}, "spins along a": {"Co": 0.012}}}, "structure": {"origin_choice": 2, "cell": {"a": 3.336, "c": 7.407}, "sites": [["Hf", "2c", 0.25, 0.25, 0.3406], ["Co", "2a", 0.75, 0.25, 0], ["B", "2c", 0.25, 0.25, 0.8473], ["C", "2c", 0.25, 0.25, 0.6367]], "relaxed_in": "r²SCAN", "starting_structure": "a calculated one from the Alexandria database"}, "ground_state": {"method": "r²SCAN", "program": "dft", "energy_above_hull_meV_per_atom": 58, "magnetic_order": "ferromagnetic", "kind_of_order_is_decided_in_this_method": false}, "notes_on_the_results": {"notes": ["Spin–orbit coupling is added to the collinear state by second variation. In r²SCAN the spin moments within atomic spheres are Co 0.17 μB.", "The spins lie in the plane at right angles to c. Along c they cost 0.0192 meV per magnetic atom more, so K = −0.075 MJ/m³, to within about 0.013 from the k-points and how they are summed.", "In meV per magnetic atom, the energy along a less that along c is made of −0.0152 from spin–orbit coupling in second variation with smearing, −0.0034 from removing the smearing and −0.0006 from the dipolar fields between the atoms (without a sample's shape). Half the change in each element's spin–orbit energy is Hf −0.0011, Co −0.0137, B +0.0000, C +0.0000. That splits what two elements cause together equally between them, and would add up to the first part if second order were exact.", "Orbital moments are means over a site's atoms, projected on orthogonalised (Löwdin) atomic orbitals, in second variation, and positive where parallel to the atom's spin.", "The dipolar part is summed over the spin density of the run without spin–orbit coupling. It leaves out each atom's field on itself, taking an atom to be all the points that lie nearest to it.", "In its projected form, r²SCAN sees the spin density only along the direction that is being tested, so a tilt of the spins away from that direction has no exchange field.", "The finest k-mesh has 3,888 points. The directions' energies are summed on it by tetrahedra, which have no smearing but converge more slowly with the k-mesh. The density, the spin and orbital moments and the elements' shares have a Gaussian smearing of 0.1 eV. The PAW data and the cutoff, of 561 eV, are the defaults of the DFT code.", "The remaining notes are on the crystal's structure and ground state.", "The magnetic order is undecided, since the lowest states are too close to rank with confidence. DFT often gives a metal weak moments that the real one lacks, so this one's may not be real."]}, "run_times": {"this_property": ["r²SCAN single point (8 atoms, 486 k-points, spin-polarised): 18 s on 4 vCPUs (Intel Xeon).", "NumPy and SciPy, dipolar sum over the spin density: 4 s on 4 vCPUs (Intel Xeon).", "r²SCAN single point with force-theorem magnetic anisotropy, continued from the converged state (8 atoms, 486 k-points, 3,888-point k-mesh for the non-self-consistent bands, spin-polarised): 2.4 min on 4 vCPUs (Intel Xeon).", "Together these used 11 vCPU-minutes."]}}